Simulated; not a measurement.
{"formula": "Ca10Ge16B6O51", "space_group": "Pba2", "property": "a calculation that gave no result", "of": "relaxed structure and ground state", "method": {"name": "rVV10", "program": "VASP 6.6.1", "in_general": "The crystal is relaxed with density functional theory in VASP, a plane-wave PAW code, using rVV10, a nonlocal van der Waals functional, with spin. DFT starts from a learned potential's guess (PET-MAD or PET-OMat) where that lies near the starting structure, and from the starting structure too where the guess goes far. A few collinear magnetic orders are tried wherever a moment survives, and the relaxation keeps the starting symmetry unless such an order lowers it. All this is at 0 K, for perfectly ordered crystals, without zero-point energy, spin–orbit coupling or a Hubbard U. VASP gives the energies, forces and stresses, and our own optimiser moves the atoms and the cell, with the stress corrected for the finite cutoff."}, "notes": ["Its times may leave out other runs that it had begun."], "structure": {"relaxed_in": null, "starting_structure": "a measured one from the Crystallography Open Database", "before_relaxation": {"space_group": "Pba2", "cell": {"a": 15.119, "b": 26.338, "c": 4.714}, "sites": [["Ca", "4c", 0.0071, 0.0986, 0], ["Ca", "4c", 0.1161, 0.7956, 0.0095], ["Ca", "4c", 0.138, 0.6457, 0.9988], ["Ca", "4c", 0.1468, 0.2235, 0.0119], ["Ca", "4c", 0.2459, 0.9247, 0.0261], ["Ge", "4c", 0.0088, 0.7155, 0.5107], ["Ge", "4c", 0.0412, 0.4223, 0.517], ["Ge", "4c", 0.0807, 0.3461, 0.018], ["Ge", "4c", 0.1074, 0.9942, 0.511], ["Ge", "4c", 0.147, 0.5252, 0.5138], ["Ge", "4c", 0.1885, 0.1293, 0.5162], ["Ge", "4c", 0.2154, 0.0493, 0.0168], ["Ge", "4c", 0.2147, 0.3232, 0.5212], ["B", "4c", 0.0198, 0.1785, 0.4807], ["B", "4c", 0.1249, 0.8808, 0.4898], ["B", "4c", 0.2007, 0.7227, 0.5388], ["O", "2a", 0, 0, 0.6728], ["O", "4c", 0.0018, 0.3822, 0.7872], ["O", "4c", 0.0064, 0.2285, 0.3211], ["O", "4c", 0.0176, 0.6677, 0.2529], ["O", "4c", 0.0253, 0.1812, 0.7718], ["O", "4c", 0.0499, 0.854, 0.3587], ["O", "4c", 0.057, 0.5561, 0.3537], ["O", "4c", 0.0675, 0.2891, 0.7823], ["O", "4c", 0.1031, 0.158, 0.3273], ["O", "4c", 0.1071, 0.47, 0.6805], ["O", "4c", 0.1112, 0.4007, 0.2461], ["O", "4c", 0.1114, 0.7183, 0.6914], ["O", "4c", 0.1118, 0.0413, 0.2458], ["O", "4c", 0.1161, 0.9351, 0.3399], ["O", "4c", 0.1291, 0.8822, 0.7827], ["O", "4c", 0.1448, 0.0909, 0.7845], ["O", "4c", 0.1466, 0.3016, 0.2507], ["O", "4c", 0.1763, 0.3639, 0.7859], ["O", "4c", 0.1844, 0.9942, 0.7861], ["O", "4c", 0.1877, 0.5651, 0.7825], ["O", "4c", 0.2009, 0.7224, 0.2555], ["O", "4c", 0.2032, 0.8576, 0.3379], ["O", "4c", 0.2208, 0.5046, 0.2487], ["O", "4c", 0.2399, 0.7699, 0.6934], ["O", "4c", 0.2451, 0.6028, 0.2493], ["O", "4c", 0.2478, 0.1779, 0.6922]]}}, "notes_on_the_results": {"notes": ["It was stopped before it finished."]}, "run_times": {"this_calculation": ["The learned potential PET-MAD, first guess at the structure, which DFT may not use (166 atoms): 63 s on 4 vCPUs (Intel Xeon).", "VASP, rVV10 single point (166 atoms, 4 k-points, spin-polarised, light settings): 2.0 h on 32 vCPUs (Intel Xeon).", "The learned potential PET-OMat, finite-difference Hessian to precondition DFT's relaxation (166 atoms): 80 s on 4 vCPUs (Intel Xeon).", "VASP, rVV10 relaxation, unfinished (166 atoms, 4 k-points): 10 h on 32 vCPUs (Intel Xeon).", "Together these used 383 vCPU-hours."]}}